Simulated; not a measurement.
{"series": "Capture at the (+1/0) level of defects on a site of S in bulk 2H-MoS₂", "what_changes": "the atom that is put in", "about": "These values are gathered from the members' own records, and the series may have further members that aren't given here. A pair of members is compared in the methods that have both. The methods disagree on it if two put it in opposite orders, each by more than any stated margin, and it's otherwise too close to tell if one is within that margin. Signs are counted likewise. A percentage is null where the mean size is within the margin. Agreement between methods doesn't show that they're right.", "quantities": [{"quantity": "the level above the valence band, in eV", "methods_and_checks": ["DFT, in supercells of 120 to 224 sites, with the screened hybrid HSE06, r²SCAN with 1/ε∞ of exact exchange (DD-r²SCAN), the middle-range hybrid HISS and plain r²SCAN. Each has its own band edges and its own curves, along the line between the two charges' minima. A small v is a vacancy. HSE06's levels passed their lab check, missing 55 measured ones, mostly in Si, Ge and GaN, by 0.13 eV on average (10% of the gap), while HISS's and r²SCAN's failed it. HSE06's differences within a host missed by 0.14 eV, nearly their own mean size, its only three in oxides were about 0.4 eV too shallow, and no gate oxide or silicon nitride was checked."], "members": [{"member": "F_S", "note": "Its own record has further notes.", "HSE06": 0.52, "DD-r²SCAN": 0.56, "HISS": 0.45, "r²SCAN": 0.44}, {"member": "Cl_S", "note": "Its own record has further notes.", "HSE06": 0.85, "DD-r²SCAN": 0.83, "HISS": 0.76, "r²SCAN": 0.69}], "agreement": {"margin": 0.03, "all methods": {"on_each_member's_sign": {"agree": 2, "disagree": 0}, "on_each_pair's_order": {"agree": 1, "disagree": 0}}, "DD-r²SCAN against HSE06": {"on_each_member's_sign": {"agree": 2, "disagree": 0}, "on_each_pair's_order": {"agree": 1, "disagree": 0}, "mean_difference": 0.01, "mean_absolute_difference_as_percent_of_the_mean_size": 4.4, "mean_absolute_difference_in_changes_between_members_as_percent_of_their_mean_size": 18.2}, "HISS against HSE06": {"on_each_member's_sign": {"agree": 2, "disagree": 0}, "on_each_pair's_order": {"agree": 1, "disagree": 0}, "mean_difference": -0.08, "mean_absolute_difference_as_percent_of_the_mean_size": 11.7, "mean_absolute_difference_in_changes_between_members_as_percent_of_their_mean_size": 6.1}, "r²SCAN against HSE06": {"on_each_member's_sign": {"agree": 2, "disagree": 0}, "on_each_pair's_order": {"agree": 1, "disagree": 0}, "mean_difference": -0.12, "mean_absolute_difference_as_percent_of_the_mean_size": 17.5, "mean_absolute_difference_in_changes_between_members_as_percent_of_their_mean_size": 24.2}}}, {"quantity": "the mean of the two charges' relaxation energies, in eV", "methods_and_checks": ["DFT, in supercells of 120 to 224 sites, with the screened hybrid HSE06, r²SCAN with 1/ε∞ of exact exchange (DD-r²SCAN), the middle-range hybrid HISS and plain r²SCAN. Each has its own band edges and its own curves, along the line between the two charges' minima. A small v is a vacancy. These missed their lab check: 20 in HSE06, mostly in GaN, were too large by 0.17 eV on average (53% of their mean), as an offset and not a factor, though changes within a host were good to 28%."], "members": [{"member": "F_S", "note": "Its own record has further notes.", "HSE06": 0.37, "DD-r²SCAN": 0.34, "HISS": 0.37, "r²SCAN": 0.31}, {"member": "Cl_S", "note": "Its own record has further notes. r²SCAN's rests on an extended curve.", "HSE06": 0.23, "DD-r²SCAN": 0.2, "HISS": 0.23, "r²SCAN": 0.16}], "agreement": {"margin": 0.03, "all methods": {"on_each_member's_sign": {"agree": 2, "disagree": 0}, "on_each_pair's_order": {"agree": 1, "disagree": 0}}, "DD-r²SCAN against HSE06": {"on_each_member's_sign": {"agree": 2, "disagree": 0}, "on_each_pair's_order": {"agree": 1, "disagree": 0}, "mean_difference": -0.03, "mean_absolute_difference_as_percent_of_the_mean_size": 10.0, "mean_absolute_difference_in_changes_between_members_as_percent_of_their_mean_size": 0.0}, "HISS against HSE06": {"on_each_member's_sign": {"agree": 2, "disagree": 0}, "on_each_pair's_order": {"agree": 1, "disagree": 0}, "mean_difference": 0.0, "mean_absolute_difference_as_percent_of_the_mean_size": 0.0, "mean_absolute_difference_in_changes_between_members_as_percent_of_their_mean_size": 0.0}, "r²SCAN against HSE06": {"on_each_member's_sign": {"agree": 2, "disagree": 0}, "on_each_pair's_order": {"agree": 1, "disagree": 0}, "mean_difference": -0.065, "mean_absolute_difference_as_percent_of_the_mean_size": 21.7, "mean_absolute_difference_in_changes_between_members_as_percent_of_their_mean_size": 7.1}}}, {"quantity": "the classical barrier to capturing a hole, in eV, where the level is in the gap and the curves give one under 2.5", "methods_and_checks": ["DFT, in supercells of 120 to 224 sites, with the screened hybrid HSE06, r²SCAN with 1/ε∞ of exact exchange (DD-r²SCAN), the middle-range hybrid HISS and plain r²SCAN. Each has its own band edges and its own curves, along the line between the two charges' minima. A small v is a vacancy. These missed their lab check: half of 16 in HSE06 were 0.12 to 2.3 eV where the measured activation energy is under 0.09, so a high one doesn't show that the real capture is slow."], "members": [{"member": "F_S", "note": "Its own record has further notes.", "HSE06": 0.01, "DD-r²SCAN": 0.03, "HISS": 0.0, "r²SCAN": 0.01}, {"member": "Cl_S", "note": "Its own record has further notes. r²SCAN's rests on an extended curve."}]}]}